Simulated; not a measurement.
{"formula": "AgInS2", "space_group": "Pna2_1", "property": "point defect", "of": {"defect": "N on S's site", "site": ["S", "4a", 0.0719, 0.6217, 0.3637]}, "method": {"name": "r²SCAN supercell at one k-point, searched from several starting structures in PBEsol, corrected for its size, and set against HSE06's band edges", "program": "VASP 6.6.1, with our DFT code for the band edges and the permittivity, and pydefect 0.10.1 for the correction", "known_error": "Twenty-four acceptors' levels were 0.26 eV from measured ones on average, and mostly too deep; formation energies were 0.5 eV off for Schottky and Frenkel pairs, nearly all in halides, and a like calculation of neutral oxygen vacancies was 0.8 eV off."}, "notes": ["Only the nearest neighbours are listed, so longer bonds may be left out.", "The remaining notes are on the crystal's structure and ground state.", "r²SCAN puts Cu's and Ag's filled d levels too high, so such a compound's gap is typically 0.6 to 1.1 eV too narrow, and can close."], "caution": "Some of these results are doubtful; see the notes after them.", "structure": {"cell": {"a": 7.049, "b": 8.297, "c": 6.744}, "sites": [["Ag", "4a", 0.0883, 0.124, 0], ["In", "4a", 0.0771, 0.6258, -0.0046], ["S", "4a", 0.0719, 0.6217, 0.3637], ["S", "4a", 0.0892, 0.1285, 0.3786]], "relaxed_in": "r²SCAN", "starting_structure": "a measured one from the Crystallography Open Database"}, "values": {"stable_charges": null, "transition_levels": null, "formation_energy_with_fermi_level_at_valence_band_top_eV": null, "formation_energy_with_fermi_level_in_mid_gap_eV": null}, "ground_state": {"method": "r²SCAN", "program": "our DFT code", "energy_above_hull_meV_per_atom": 0, "magnetic_order": "none"}, "notes_on_the_results": {"notes": ["Charges from +1 to −1 were calculated, in a supercell of 48 atoms whose images lie 9.8 Å apart. There, at one mean-value k-point, away from Γ, VASP relaxed seven defect structures with PBEsol, and then, with r²SCAN, the best at each charge that the defect held. A relaxation stops, often at its first step in the second functional, once it is predicted to gain under 4 meV more in the first or 8 meV in the second, and that gain is counted. One that runs out of steps may have up to 50 meV left. The size correction (after Kumagai and Oba) uses a static permittivity of 9.1 to 9.7 by axis. Of two sites it is on the one that is lowest at a charge of −1, by 0.04 eV in PBEsol. Its other charges were started only there, and on another site its levels may differ.", "The band edges are HSE06's, by our DFT code, 1.6 eV apart. Aligned by the mean electrostatic potential, HSE06's valence-band top lies 0.47 eV below r²SCAN's, and its conduction-band bottom 0.18 eV above r²SCAN's, whose gap is 0.96 eV with the supercell's settings. Unless it is said below, a deep level stays put while those edges move, so its depth changes by that edge's shift.", "The defect's levels aren't settled, since at a charge of +1 the whole cell rearranged. Started from the same rearrangement, the perfect supercell gains nothing that matters in PBEsol, so the rearrangement is the defect's own, and reaches too far for this cell.", "The study goes on without counting those runs of the defect, so none of the numbers below is settled. As the Fermi level rises through the gap, the defect's charge goes from +1 to 0, then −1. (+1/0) lies 0.08 eV above the valence-band top and 1.53 eV below the conduction-band bottom. (0/−1) lies 0.84 eV above the valence-band top and 0.77 eV below the conduction-band bottom. A missing state could only deepen the acceptor level.", "At a charge of −1, it has 2 In at 2.08 Å and 2 Ag at 2.23 Å, where S had 2 In at 2.48 Å and 2 Ag at 2.56 Å. At a charge of 0, with one unpaired electron and 41% of the atoms' spin on one N, it has 2 In at 2.13 Å and 2 Ag at 2.22 Å, where S had 2 In at 2.48 Å and 2 Ag at 2.56 Å. At a charge of +1, it has 2 In at 2.14 Å and 2 Ag at 2.20 Å, where S had 2 In at 2.48 Å and 2 Ag at 2.56 Å.", "Formation energy, not settled: 3.54 eV with the Fermi level in mid-gap (3.46 eV at the valence-band top and 2.78 eV at the conduction-band bottom), under the conditions of growth that favour the defect most, with chemical potentials, counted from the elements at 0 K, of −1.03 eV for N and −0.68 eV for S, in equilibrium with elemental Ag, N₂ gas at 1000 K and 1 bar and solid AgIn₅S₈ from the Materials Project.", "At a charge of −1 the defect can capture a hole from the valence-band top, which frees 0.84 eV. Its luminescence isn't settled, since its levels aren't, so these numbers are only for information. The atoms then move, by 2.5 amu^½ Å in mass-weighted distance, and give 0.18 eV to phonons, so the emission peaks at 0.65 eV. Of that relaxation, 0.08 eV is the correction for the cell's size, mostly for the ions' polarisation beyond it. The motion and its forces are only those within the cell. By the forces that set off that motion, the phonons' mean energy is 27 meV, and so the Huang–Rhys factor is 7.0. That makes the band 0.16 eV wide at half its height in the cold, and 0.24 eV at 300 K. The two states' parabolas cross 0.58 eV up, which is the classical barrier to capture without light. Any error in HSE06's gap passes into these energies.", "At a charge of +1 at least one starting structure didn't settle, or rearranged the whole cell, and is left out. (+1/0) lies inside r²SCAN's own valence band, and is in the gap only if it really stays put while that edge moves to HSE06's.", "These further numbers aren't settled. Another state at a charge of +1 isn't counted, since the whole cell rearranged. If it is counted, then by r²SCAN's own states, at +1, 0 and −1, the uncounted state at a charge of +1 misses being stable by 0.77 eV.", "Another form of this crystal is 1 meV per atom lower, so this one may be unstable to a distortion that this supercell can't hold."]}, "run_times": {"this_property": ["Our DFT code, r²SCAN single point (16 atoms, 36 k-points): 14 s on 4 vCPUs (AMD EPYC).", "Our DFT code, HSE06 single point (16 atoms, 54 k-points): 3.7 min on 16 vCPUs (AMD EPYC).", "Our DFT code, r²SCAN single point with band energies (16 atoms, 54 k-points, bands at 4 k-points): 22 s on 4 vCPUs (AMD EPYC).", "Our DFT code, r²SCAN DFPT Γ-point phonons, permittivity and Born charges with their ground state (16 atoms, 72 k-points, 294-point k-mesh for the density and further k-points of its own for the field's response): 3.9 min on 16 vCPUs (AMD EPYC).", "pydefect, finite-size charge corrections, 15 runs: 2 to 3 s each on 4 vCPUs (AMD EPYC), summing to 36 s.", "Its runs, timed or not, include those on the perfect crystal, and any on an element, but not those behind its hull of competing phases."]}}